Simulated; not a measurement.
{"formula": "CaPo", "space_group": "Fm-3m", "property": "electronic permittivity and Born charges", "method": {"name": "HSE06 perturbation theory, with the ions held, on the structure from r²SCAN+rVV10", "program": "dft", "known_error": "In our tests of HSE06 on 19 crystals without moments, the electronic permittivity was typically 2% from the measured one, and at worst 35% too low, but no tested crystal had Po."}, "notes": ["The indices and the reflectance, at normal incidence, hold well below the gap and above the vibrations, and the polarisability is by Clausius and Mossotti's relation.", "The structure's stability wasn't tested in HSE06.", "The values leave out spin–orbit coupling.", "The remaining notes are on the crystal's structure and ground state.", "Nearly all the compounds of Po from which the hull is built are copies of like elements' compounds, so a missing competing phase is likelier than usual.", "Without spin–orbit coupling, the gap in r²SCAN+rVV10 of a compound of Pb, Bi or Po can be far wider than the real one, as it is in PbTe and Bi₂Te₃.", "With spin–orbit coupling a gap in r²SCAN+rVV10 is usually too narrow, so it needn't be nearer the real one than the gap without."], "structure": {"cell": {"a": 6.502}, "sites": [["Ca", "4a", 0, 0, 0], ["Po", "4b", 0.5, 0.5, 0.5]], "relaxed_in": "r²SCAN+rVV10", "starting_structure": "a calculated one from the Materials Cloud three-dimensional crystals database, as copied in the data set Massive Atomic Diversity"}, "values": {"electronic_permittivity": 6.73, "refractive_index": 2.59, "principal_refractive_indices": [2.593, 2.593, 2.593], "birefringence": 0.0, "reflectance_below_the_gap": 0.197, "electronic_polarisability_Å3_per_formula_unit": 10.8, "electronic_permittivity_tensor": [[6.73, 0, 0], [0, 6.73, 0], [0, 0, 6.73]], "born_charges_e": [{"site": "Ca", "mean": 2.36}, {"site": "Po", "mean": -2.36}]}, "ground_state": {"method": "r²SCAN+rVV10", "program": "dft", "energy_above_hull_meV_per_atom": 0, "magnetic_order": "none"}, "run_times": {"this_property": ["HSE06 single point (2 atoms, 4×4×4 k-mesh): 6 s on 16 vCPUs (AMD EPYC).", "HSE06 DFPT permittivity and Born charges with their ground state (2 atoms, 4×4×4 k-mesh, 4×4×4 k-mesh for the field's response in a reduced basis, 10×10×10 k-mesh for the sum of the electric susceptibility, 3×3×3 k-mesh for the exact exchange in that response): 41 s on 16 vCPUs (AMD EPYC).", "Together these used 13 vCPU-minutes."]}}